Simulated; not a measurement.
{"formula": "TlCaTeBr", "space_group": "R3m", "property": "effective masses", "method": {"name": "r²SCAN+rVV10 without spin–orbit coupling or phonons, as the bare bands' conductivity masses, averaged over each edge's carriers at 300 K", "program": "The DFT code and BoltzTraP2 26.3.1", "known_error": "Without spin–orbit coupling, masses in compounds of Tl, Pb, Bi, Po or At can be far off, and in our tests on two lead chalcogenides were about four times the measured ones or more."}, "notes": ["A carrier's mass is the harmonic mean over directions.", "The distance to the next band is the least at one k-point, among the states within 0.1 eV of the edge.", "Spin–orbit coupling on its heavy atoms can change the masses markedly.", "Coordinates of k are in the reciprocal axes of the conventional cell.", "The remaining notes are on the crystal's structure and ground state.", "Without spin–orbit coupling, the gap in r²SCAN+rVV10 of a halide of Tl or Pb is typically about 10% too narrow.", "With spin–orbit coupling a gap in r²SCAN+rVV10 is usually too narrow, so it needn't be nearer the real one than the gap without."], "structure": {"cell": {"a": 4.41, "c": 24.465}, "sites": [["Tl", "3a", 0, 0, 0], ["Ca", "3a", 0, 0, 0.1792], ["Te", "3a", 0, 0, 0.5858], ["Br", "3a", 0, 0, 0.7817]], "relaxed_in": "r²SCAN+rVV10", "starting_structure": "a calculated one from the Alexandria database"}, "values": {"electron_mass_mₑ": 1.3, "electron_masses_by_direction_mₑ": {"in the ab plane": 1.4, "along c": 1.1}, "electron_density_of_states_mass_mₑ": 4.7, "effective_density_of_conduction_states_at_300_K_per_cm3": 2.6e+20, "conduction_bottom_at": "zone-boundary point k = (0.5, 0, 0.5)", "distance_to_the_next_conduction_band_eV": 0.41, "hole_mass_mₑ": 0.69, "hole_masses_by_direction_mₑ": {"in the ab plane": 1.1, "along c": 0.41}, "hole_density_of_states_mass_mₑ": 0.8, "effective_density_of_valence_states_at_300_K_per_cm3": 1.8e+19, "valence_top_at": "zone-boundary point k = (0, 0, 1.5)", "distance_to_the_next_valence_band_eV": 0.1}, "ground_state": {"method": "r²SCAN+rVV10", "program": "dft", "energy_above_hull_meV_per_atom": 35, "magnetic_order": "none"}, "run_times": {"this_property": ["r²SCAN+rVV10 single point with band energies, 5 runs (4 atoms, 75 k-points): from 5 s (bands at 1 k-point) to 24 s (bands at 289 k-points) on 4 vCPUs (Intel Xeon), summing to 70 s.", "r²SCAN+rVV10 single point with band energies, 2 runs (4 atoms, 75 k-points, bands at 320 k-points): 13 s each on 16 vCPUs (Intel Xeon).", "BoltzTraP2, band interpolation and Boltzmann transport (4 atoms, 5 bands, 595 irreducible k-points): 46 s on 4 vCPUs (Intel Xeon).", "Together these used 15 vCPU-minutes."]}}